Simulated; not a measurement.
{"formula": "CaY2Ga9", "space_group": "P4/mmm", "property": "relaxed structure and formation energy", "method": {"name": "r²SCAN", "program": "dft", "known_error": "On alloys and other crystals with few anions or none in our tests, it missed measured formation enthalpies by 0.05 eV per atom and volumes by 1.5% on average. Its competing phases and elements may have used any of our builds. Put on one zero, their energies agreed within 0.13 meV per atom in nine of ten, but about one magnetic run in fifty ended in another state."}, "notes": ["A learned potential took the relaxation's first steps, and DFT finished it. No distortion of lower symmetry was looked for, except any that an order of spins or orbitals brings, so the crystal may be unstable against one.", "The hull is built from a list of measured and predicted phases of these elements, in the same method. Most of those were relaxed by a learned potential and then loosely by DFT, which in a few left the potential's cell as it was.", "In our tests the cohesive energies of 22 transition metals missed by 0.4 eV per atom on average, and a compound carries its elements' errors in proportion.", "The states at the Fermi level are averaged over about 0.1 eV.", "A label such as Ga1 counts that element's sites, in the structure's order.", "The formation energy is relative to fcc Ca, hcp Y (ferromagnetic in r²SCAN, unlike the real metal; the moments lower that metal by about 40 meV per Y atom) and α-Ga.", "Our list of phases has no other structure of this formula, so none was compared."], "values": {"formation_energy_eV_per_atom": -0.453, "energy_above_hull_meV_per_atom": 113, "cohesive_energy_eV_per_atom": 3.44, "band_gap_eV": 0.0, "states_at_fermi_level_per_eV_per_atom": 0.46, "unenhanced_sommerfeld_coefficient_mJ_per_K2_per_mol_of_atoms": 1.08, "density_g_per_cm3": 6.05, "volume_Å3_per_atom": 19.33, "magnetic_order": "none", "dimensions_of_bonding": 3, "is_polar": false, "nearest_neighbours_Å": {"Y–Ga": 3.0, "Ca–Ga": 3.01, "Ga–Ga": 3.01}, "neighbours": {"Ca": "12 Ga at 3.01 Å [cuboctahedron]", "Y": "12 Ga (4 at 3.00, 4 at 3.01 and 4 at 3.03 Å) [cuboctahedron]", "Ga1": "8 Ga at 3.01 Å and 4 Ca at 3.01 Å [cuboctahedron]", "Ga2": "4 Y at 3.00 Å and 8 Ga at 3.01 Å [cuboctahedron]", "Ga3": "8 Ga (4 at 3.01 and 4 at 3.02 Å) and 4 Y at 3.01 Å [cuboctahedron]", "Ga4": "2 Ca at 3.01 Å, 8 Ga (6 at 3.01 and 2 at 3.02 Å) and 2 Y at 3.03 Å [cuboctahedron]"}, "lowest_mixture_of_other_formulas": [{"formula": "Y2Ga5", "space_group": "C2/m", "share_of_atoms": 0.583, "formation_energy_eV_per_atom": -0.669, "structure_is_by_analogy": true}, {"formula": "CaGa4", "space_group": "I4/mmm", "share_of_atoms": 0.417, "formation_energy_eV_per_atom": -0.422, "structure_is_from": "the Materials Project"}], "energy_above_that_mixture_meV_per_atom": 113}, "structure": {"cell": {"a": 4.26, "c": 12.782}, "sites": [["Ca", "1a", 0, 0, 0], ["Y", "2g", 0, 0, 0.3353], ["Ga", "1c", 0.5, 0.5, 0], ["Ga", "2e", 0, 0.5, 0.5], ["Ga", "2h", 0.5, 0.5, 0.3339], ["Ga", "4i", 0, 0.5, 0.1665]], "relaxed_in": "r²SCAN", "before_relaxation": {"source": "a calculated one from the Alexandria database", "space_group": "P4/mmm", "cell": {"a": 4.304, "c": 12.901}, "sites": [["Ca", "1a", 0, 0, 0], ["Y", "2g", 0, 0, 0.3358], ["Ga", "1c", 0.5, 0.5, 0], ["Ga", "2e", 0, 0.5, 0.5], ["Ga", "2h", 0.5, 0.5, 0.3331], ["Ga", "4i", 0, 0.5, 0.1674]]}}, "notes_on_the_results": {"notes": ["No moments survive from a start with parallel spins."]}, "run_times": {"relaxation_and_ground_state": ["The learned potential PET-MAD, first guess at the structure, which DFT may not use (12 atoms): 16 s on 4 vCPUs (AMD EPYC).", "r²SCAN single point, 4 runs (12 atoms): from 8 s (128 k-points, light settings) to 19 s (384 k-points) on 4 vCPUs (AMD EPYC), summing to 49 s.", "r²SCAN relaxation (12 atoms, 144 k-points, 4 steps): 8 s on 16 vCPUs (AMD EPYC).", "r²SCAN single point with band energies (12 atoms, 243 k-points, bands at 121 k-points): 13 s on 16 vCPUs (AMD EPYC).", "Together these used 9.9 vCPU-minutes."]}}